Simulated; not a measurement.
{"formula": "La2NiAlO6", "space_group": "C2/m", "property": "effective masses", "method": {"name": "r²SCAN+U without spin–orbit coupling or phonons, as the bare bands' conductivity masses, averaged over each edge's carriers at 300 K", "program": "The DFT code and BoltzTraP2 26.3.1", "known_error": "We have no test on magnets, whose masses depend strongly on the functional and the U."}, "notes": ["A carrier's mass is the harmonic mean over directions.", "The distance to the next band is the least at one k-point, among the states within 0.1 eV of the edge.", "A density-of-states mass is that of one band with both spins which would hold as many carriers.", "The moments are held in their order, which a real crystal may have lost at 300 K. Another order, even of nearly the same energy, can halve or double a heavy mass.", "These masses can depend strongly on the U, and with the same U two codes differed by a quarter in one of our tests. Real carriers in such a crystal may hop as small polarons, which are left out.", "Coordinates of k are in the reciprocal axes of the conventional cell.", "The remaining notes are on the crystal's structure and ground state.", "In our tests on oxides, the gap in r²SCAN with a U missed measured ones by 0.5 eV on average, and was about as often too wide as too narrow.", "r²SCAN+U can choose the wrong magnetic order, or give one to a crystal that really has none."], "caution": "Some of these results are doubtful; see the notes after them.", "structure": {"cell": {"a": 9.422, "b": 5.333, "c": 5.379, "beta": 123.86}, "sites": [["La", "4i", 0.2518, 0, 0.7556], ["Ni", "2a", 0, 0, 0], ["Al", "2d", 0, 0.5, 0.5], ["O", "4i", 0.2647, 0, 0.3198], ["O", "8j", 0.0309, 0.2493, 0.7825]], "relaxed_in": "r²SCAN+U (U = 2.4 eV on Ni)", "starting_structure": "a calculated one from the Alexandria database"}, "values": {"electron_mass_mₑ": 1.7, "electron_masses_by_direction_mₑ": {"along b": 1.4, "at 12° from a": 1.5, "at 12° from the normal to the ab plane": 2.5}, "electron_density_of_states_mass_mₑ": 1.6, "effective_density_of_conduction_states_at_300_K_per_cm3": 5e+19, "conduction_bottom_at": "near k = (0.99, 0.47, −0.5)", "distance_to_the_next_conduction_band_of_its_spin_eV": 4.23, "distance_to_the_conduction_bottom_of_the_other_spin_eV": 1.71, "hole_mass_mₑ": 2.1, "hole_masses_by_direction_mₑ": {"at 15° from the normal to the bc plane": 1.1, "at 15° from c": 3.0, "along b": 5.4}, "hole_density_of_states_mass_mₑ": 2.9, "effective_density_of_valence_states_at_300_K_per_cm3": 1.3e+20, "valence_top_at": "near k = (0, 0.12, 0.5)", "distance_to_the_next_valence_band_of_its_spin_eV": 0.32, "distance_to_the_valence_top_of_the_other_spin_eV": 0.43}, "ground_state": {"method": "r²SCAN+U", "program": "dft", "energy_above_hull_meV_per_atom": 41, "magnetic_order": "ferromagnetic"}, "notes_on_the_results": {"notes": ["The gap of these bands, 0.59 eV, is well under HSE06's, 2.01, but HSE06 can overstate the gaps of such compounds, so either may be the nearer.", "The real crystal may be a metal, without these band edges.", "The remaining notes are on the crystal's structure and ground state.", "The crystal's relaxation began in space group P2_1/c with 20 atoms in the primitive cell, and ended within 0.03 Å of the higher symmetry of space group C2/m."]}, "run_times": {"this_property": ["r²SCAN+U single point with band energies, 6 runs (10 atoms, 7×7×7 k-mesh, spin-polarised): from 10 s (bands at 2 k-points) to 19 s (bands at 320 k-points) on 16 vCPUs (AMD EPYC), summing to 98 s.", "BoltzTraP2, band interpolation and Boltzmann transport (10 atoms, 5 bands, 644 irreducible k-points): 10 s on 4 vCPUs (Intel Xeon).", "Together these used 27 vCPU-minutes."]}}